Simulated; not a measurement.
{"material": "amorphous Nb₄₁Ti₃₈Ta₂₁ oxide", "family": "optical oxide films and glasses", "design": {"base": "Nb", "second": "Ti", "second_percent": 38, "third": "Ta", "third_percent": 21, "fourth": null, "fourth_percent": 0}, "nominal_atomic_percent": {"Nb": 12.39, "O": 69.79, "Ta": 6.34, "Ti": 11.48}, "method": "One cell of this glass, which learned potentials quenched from the melt and DFT then relaxed. One cell's values scatter about the glass's. Springs kept the hot anions from pairing. So fast a quench leaves more disorder than a real glass has, and the composition may really crystallise or unmix. VASP then calculated the cells in r²SCAN+rVV10 at one k-point, without spin. A cell counts as relaxed if no force is over 0.15 eV/Å. A learned potential proposes how the ions follow a strain or a field, and directions in which it slides are pinned. That can leave one cell's modulus a fifth too high. The moduli are Voigt's averages, an upper bound. Neighbours are counted within 1.32 times the cation's usual distance to its three nearest anions, and their means are over the cations. The mean bond length averages each kind of bond's median. The formation energy is from the elements' crystals and molecules, whose runs had their own cutoff and k-meshes, with no correction. The electrons' responses are plain r²SCAN's. The spectrum is of independent electrons on a finer mesh, with the empty bands raised by HSE06's shift. Tauc's line is fitted where α is 30,000 to 200,000 per cm, and no gap is given where it ends well below the cells' lowest transitions. The index is at 633 nm, from ε∞ in a finite field, with that spectrum's dispersion.", "check_against_measurements": {"summary": "Against measurements on dense films and bulk glasses of oxides and oxynitrides, this method's mean error, and its root-mean-square error in a change, were: density 1% low and 5% (45 cases); Young's modulus 18% low and 21% (29 cases); index 1% high and 3% (34 cases); dielectric constant κ 3% low and 37% (76 cases); Tauc gap 13% low and 23% (31 cases, and 1 with no value). Over amorphous materials of all sorts, they were 1% high and 2% for 50 bond lengths, and 1% high and 13% for 53 coordination numbers. No formation energy or thermal conductivity was compared.", "properties": {"density": {"bar": "met", "least_change_taken_as_resolved": "12%"}, "Young's modulus": {"bar": "missed, with an error in a change of 21% (23% among films), against a bar of 11% and 64% for predicting no change", "least_change_taken_as_resolved": "26%"}, "refractive index": {"bar": "missed, with an error in a change of 4.1% among films, against a bar of 3.5% and 19% for predicting no change", "least_change_taken_as_resolved": "7%"}, "dielectric constant κ": {"bar": "missed, with an error in a change of 37% (45% among films), against a bar of 15% and 90% for predicting no change", "least_change_taken_as_resolved": "57%"}, "Tauc gap": {"bar": "missed, with an error in a change of 23%, against a bar of 9% and 39% for predicting no change", "least_change_taken_as_resolved": "26%"}, "mean bond length": {"bar": "missed, with an error in a change of 2.7% among films, against a bar of 2% and 22% for predicting no change", "least_change_taken_as_resolved": "4%"}, "mean coordination number": {"bar": "missed, with an error in a change of 13% (15% among films), against a bar of 10% and 69% for predicting no change", "least_change_taken_as_resolved": "17%"}}}, "atoms_in_the_cell": {"Nb": 12, "O": 67, "Ta": 6, "Ti": 11}, "density_g_per_cm3": 4.729, "youngs_modulus_gpa": 90.473, "mean_coordination": 5.586, "mean_bond_length_angstrom": 1.951, "formation_energy_ev_per_atom": -3.025, "static_dielectric_constant": 21.597, "refractive_index": 2.178, "tauc_gap_ev": 4.139, "bulk_modulus_gpa": 72.267, "shear_modulus_gpa": 35.03, "electronic_dielectric_constant": 4.496, "hse06_gap_between_levels_at_gamma_ev": 4.165, "failures": [], "structure_from_the_learned_potential": {"cubic_cell_side_angstrom": 11.034, "positions_angstrom": {"Nb": [[7.041, 9.309, 6.126], [10.542, 0.429, 1.544], [7.688, 6.004, 6.683], [6.241, 1.386, 4.642], [5.604, 9.785, 9.041], [1.94, 9.376, 5.89], [6.634, 7.835, 3.487], [10.526, 5.732, 4.541], [7.501, 4.083, 3.701], [2.614, 4.026, 5.665], [0.743, 10.685, 9.148], [4.293, 6.239, 1.204]], "O": [[5.973, 0.643, 2.954], [9.559, 6.158, 6.022], [3.211, 7.051, 7.948], [1.514, 8.932, 9.661], [1.45, 6.008, 9.674], [10.926, 7.0, 0.485], [0.862, 9.901, 7.348], [10.079, 10.569, 4.988], [10.509, 2.071, 0.835], [9.748, 10.241, 8.828], [1.221, 5.156, 5.091], [10.18, 4.484, 0.37], [0.527, 8.251, 5.152], [3.919, 5.616, 10.157], [2.182, 0.712, 8.819], [3.343, 8.078, 5.5], [6.002, 6.617, 0.273], [7.516, 0.044, 5.576], [5.023, 7.284, 2.713], [1.69, 3.278, 10.435], [9.992, 7.363, 8.915], [8.016, 7.389, 1.947], [10.723, 4.407, 8.985], [2.185, 4.307, 7.54], [4.094, 3.037, 8.986], [8.086, 2.193, 4.507], [5.857, 3.171, 4.06], [8.028, 5.346, 8.348], [5.802, 6.126, 7.853], [6.975, 1.898, 8.593], [4.049, 5.25, 5.739], [0.803, 0.877, 2.799], [7.027, 7.924, 9.478], [2.842, 7.382, 0.722], [5.461, 8.823, 7.251], [10.696, 1.401, 9.246], [10.969, 2.053, 5.137], [9.547, 4.364, 3.885], [3.368, 10.369, 6.954], [10.375, 9.415, 2.424], [8.814, 2.804, 10.011], [6.429, 4.097, 10.263], [6.299, 7.114, 5.576], [8.311, 8.526, 4.567], [7.465, 4.487, 5.759], [6.244, 9.892, 10.867], [5.908, 9.278, 4.558], [5.858, 1.512, 0.408], [9.136, 1.44, 7.175], [2.534, 2.083, 6.306], [10.275, 7.042, 3.247], [8.856, 8.725, 11.022], [0.31, 10.64, 0.082], [2.449, 3.019, 4.047], [3.895, 4.704, 1.855], [4.861, 0.481, 8.955], [2.046, 10.747, 4.714], [6.744, 9.343, 2.028], [8.35, 5.885, 10.634], [8.201, 8.098, 7.119], [4.28, 8.614, 9.678], [7.721, 3.666, 1.856], [8.633, 0.434, 2.171], [8.187, 0.399, 10.751], [5.052, 1.272, 6.041], [7.348, 10.277, 8.199], [7.067, 5.843, 3.558]], "Ta": [[2.677, 7.548, 9.846], [5.69, 2.38, 9.79], [4.459, 6.986, 6.57], [2.646, 4.397, 9.349], [6.977, 0.131, 1.321], [8.711, 0.996, 9.034]], "Ti": [[9.821, 7.872, 1.484], [10.835, 3.057, 10.218], [6.641, 5.915, 9.537], [8.789, 8.646, 8.915], [9.355, 1.175, 5.471], [10.453, 5.917, 9.997], [8.362, 4.125, 0.207], [3.574, 0.976, 7.413], [10.114, 8.97, 4.237], [1.461, 1.503, 4.403], [7.139, 8.182, 0.432]]}}, "structure_relaxed_by_dft": {"cubic_cell_side_angstrom": 11.008, "positions_angstrom": {"Nb": [[7.021, 9.3, 6.113], [10.498, 0.419, 1.555], [7.691, 5.997, 6.665], [6.241, 1.364, 4.654], [5.568, 9.74, 9.024], [1.953, 9.344, 5.878], [6.628, 7.789, 3.483], [10.541, 5.732, 4.524], [7.518, 4.058, 3.713], [2.635, 4.007, 5.645], [0.722, 10.667, 9.118], [4.27, 6.226, 1.208]], "O": [[5.941, 0.649, 2.958], [9.556, 6.159, 5.991], [3.186, 7.039, 7.939], [1.469, 8.917, 9.638], [1.415, 5.989, 9.622], [10.887, 6.988, 0.445], [0.858, 9.906, 7.314], [10.086, 10.568, 4.944], [10.422, 2.078, 0.855], [9.71, 10.227, 8.776], [1.266, 5.147, 5.037], [10.158, 4.496, 0.368], [0.526, 8.218, 5.13], [3.888, 5.604, 10.138], [2.176, 0.711, 8.808], [3.349, 8.049, 5.475], [5.968, 6.629, 0.267], [7.531, 0.046, 5.56], [5.013, 7.248, 2.725], [1.689, 3.255, 10.421], [9.974, 7.361, 8.875], [7.988, 7.354, 1.924], [10.671, 4.37, 8.956], [2.163, 4.296, 7.496], [4.07, 3.044, 8.945], [8.097, 2.173, 4.468], [5.868, 3.169, 4.096], [8.019, 5.36, 8.344], [5.783, 6.086, 7.848], [6.954, 1.925, 8.549], [4.066, 5.231, 5.74], [0.812, 0.88, 2.778], [6.978, 7.938, 9.443], [2.792, 7.347, 0.741], [5.44, 8.773, 7.251], [10.656, 1.405, 9.246], [10.996, 2.09, 5.139], [9.556, 4.355, 3.892], [3.371, 10.327, 6.961], [10.339, 9.4, 2.402], [8.773, 2.816, 9.981], [6.399, 4.098, 10.244], [6.299, 7.087, 5.567], [8.295, 8.516, 4.563], [7.515, 4.452, 5.771], [6.187, 9.87, 10.868], [5.881, 9.257, 4.576], [5.831, 1.524, 0.413], [9.141, 1.449, 7.148], [2.552, 2.062, 6.295], [10.249, 7.027, 3.211], [8.826, 8.703, 10.972], [0.291, 10.634, 0.081], [2.503, 2.98, 4.029], [3.907, 4.671, 1.836], [4.857, 0.494, 8.966], [2.057, 10.703, 4.691], [6.751, 9.317, 2.05], [8.317, 5.887, 10.614], [8.187, 8.088, 7.096], [4.233, 8.598, 9.667], [7.704, 3.645, 1.859], [8.595, 0.438, 2.174], [8.147, 0.385, 10.712], [5.065, 1.24, 6.061], [7.3, 10.275, 8.173], [7.116, 5.841, 3.58]], "Ta": [[2.629, 7.526, 9.841], [5.656, 2.363, 9.756], [4.456, 6.969, 6.571], [2.615, 4.391, 9.311], [6.933, 0.138, 1.33], [8.675, 1.01, 9.004]], "Ti": [[9.796, 7.844, 1.467], [10.821, 3.04, 10.238], [6.613, 5.887, 9.527], [8.758, 8.633, 8.893], [9.388, 1.207, 5.444], [10.395, 5.893, 9.935], [8.341, 4.113, 0.213], [3.562, 0.972, 7.419], [10.099, 8.953, 4.219], [1.485, 1.49, 4.373], [7.109, 8.184, 0.427]]}}, "run_times": ["melt and quench on the learned potential PET-MAD-S 1.6 (with VASP's single points, to correct its pressure), 6 runs (96 to 103 atoms): 7,765 to 8,963 s each on 4 vCPUs (AMD EPYC).", "r²SCAN+rVV10 relaxation in VASP, 6 runs (96 to 103 atoms): 558 to 3,158 s each on 16 vCPUs (AMD EPYC, Intel Xeon).", "r²SCAN response to a field in VASP, 4 runs (96 to 103 atoms): 1,750 to 3,308 s each on 16 vCPUs (AMD EPYC, Intel Xeon).", "r²SCAN+rVV10 force constants in VASP, 4 runs (96 to 103 atoms): 674 to 1,172 s each on 16 vCPUs (AMD EPYC).", "r²SCAN+rVV10 elastic constants in VASP, 6 runs (96 to 103 atoms): 904 to 1,468 s each on 16 vCPUs (AMD EPYC, Intel Xeon).", "HSE06 levels in VASP, 4 runs (96 to 103 atoms): 231 to 361 s each on 16 vCPUs (AMD EPYC, Intel Xeon).", "r²SCAN optical spectrum in VASP, 4 runs (96 to 103 atoms): 672 to 1,043 s each on 16 vCPUs (AMD EPYC, Intel Xeon)."]}